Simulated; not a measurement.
{"formula": "IrAu2Sn6", "space_group": "Immm", "property": "optical response and colour of a metal", "method": {"name": "r²SCAN", "program": "dft", "known_error": "In our tests on 21 metals, its reflectance near 633 nm missed the measured one by 4 percentage points in the median, but by 19 to 28 in copper, TiN and AuAl₂, and in an earlier test by 38 in VN."}, "notes": ["The spectrum is that of independent particles, without local fields or spin–orbit coupling. The free electrons' damping isn't calculated, but taken as 0.1 eV. The transitions between bands are smeared by 0.1 eV, and their lifetimes, which would smooth peaks and dips, are left out.", "A reflectance is a flat surface's at normal incidence, and the colour is that of its mirror reflection in daylight. They and ε are means over polarisations. The film is free-standing and has that mean ε, and the sunlight is AM1.5G. The sphere is far smaller than the wavelength, and a value for a range is a mean over photon energy. The dip is the lowest clear local minimum from 390 to 750 nm, and its place is only rough.", "r²SCAN puts the filled d bands of Au too high, so any transitions from them begin too low, in a true metal by some tenths of an eV.", "The lowest plasmon is taken as the first energy at which ε₁ rises through zero with an ε₂ under 2, or under 5 if that zero is sharp. The strongest peak of energy loss can lie far higher. Over 8 eV ε₁ often grazes zero, so the plasmon can be many eV wide, and another zero could have counted. Its energy hasn't been tested against measurement.", "The remaining notes are on the crystal's structure and ground state.", "r²SCAN puts grey tin, the reference for Sn, about 0.1 eV per atom too far below white tin, the metal (against the real difference in Mehl et al., arXiv:2010.07168). So a metal's formation energy can be about 0.1 eV too high for each Sn atom, as our fit to measured intermetallics also finds, with a wide scatter. That changes its energy above the hull only where elemental Sn is a competing phase."], "structure": {"cell": {"a": 4.668, "b": 6.639, "c": 13.852}, "sites": [["Ir", "2a", 0, 0, 0], ["Au", "4i", 0, 0, 0.3367], ["Sn", "4h", 0, 0.2656, 0.5], ["Sn", "8l", 0, 0.2452, 0.1622]], "relaxed_in": "r²SCAN", "starting_structure": "a calculated one from the Alexandria database"}, "values": {"unscreened_plasma_energy_of_free_electrons_eV": 5.47, "least_unscreened_plasma_energy_over_polarisations_eV": 5.21, "polarisation_of_plasmon_and_onset": "none, as they are those of the mean ε", "lowest_plasmon_eV": 13.84, "interband_onset_eV": null, "reflectance_percent": {"450 nm": 54, "550 nm": 66, "633 nm": 68, "650 nm": 69}, "permittivity_at_633_nm": {"ε1": -13, "ε2": 26}, "dip_in_reflectance": {"wavelength_nm": 410, "reflectance_percent": 53}, "interband_ε2": {"0.5 eV": 63, "0.75 eV": 43, "1 eV": 35, "1.25 eV": 29, "1.5 eV": 32, "2 eV": 25, "3 eV": 15, "5 eV": 6.4}, "plasmonic_quality_−ε1/ε2_at_633_nm": 0.5, "colour_CIELAB": {"L*": 85, "a*": -1, "b*": 10, "C*": 10}, "sunlight_absorbed_by_an_opaque_piece_percent": 34, "daylight_through_a_10_nm_film_percent": 20, "width_of_hyperbolic_range_eV": 0.0, "absorption_of_a_small_sphere_in_water_um2_per_um3": {"400 to 700 nm": 15, "700 to 1350 nm": 4.1}, "mean_interband_ε2_from_800_to_2500_nm": 38}, "ground_state": {"method": "r²SCAN", "program": "dft", "energy_above_hull_meV_per_atom": 45, "magnetic_order": "none"}, "notes_on_the_results": {"notes": ["The free electrons' plasma energy is 5.47 eV (5.6 along a, 5.6 along b and 5.2 along c). With the transitions between bands, the lowest plasmon lies at 13.84 eV, where the mean ε₁ rises through zero and ε₂, with the free electrons' part, is 0.76.", "The mean ε₂ of the transitions between bands is already over 1 at 0.3 eV, the lowest energy that is looked at, so no onset is given. A clear window, in which it stays under 1 just above the plasmon, is looked for only where the plasmon lies under 5 eV.", "At 633 nm, depending on the polarisation, it reflects 70% along a, 66% along b and 70% along c, a contrast of 4 points.", "The absorption of a small sphere of it in water has no strong, clear peak between 0.5 and 5 eV, but rises to 82 μm² per μm³ by 5 eV. The sphere's plasmon needs ε₁ near −3.5 and a small ε₂.", "From 1.38 eV to 1.68 eV, ε₁ is negative for one polarisation and positive for another. But to count as hyperbolic it has to be larger in size than ε₂ in both, and no such range is 0.05 eV wide. Within that stretch it comes nearest at 1.56 eV, where ε is −5.2 + 34i along a, −1.1 + 35i along b and 3.5 + 34i along c."]}, "run_times": {"this_property": ["r²SCAN single point with independent-particle optics (9 atoms, 320 k-points, 160-point k-mesh for the optics, 138 bands, k·p interpolation between the k-points): 2.3 min on 4 vCPUs (AMD EPYC)."]}}